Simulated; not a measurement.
{"material": "Ge/Si₀.₂₅Ge₀.₇₅ on Si(001)", "family": "junctions of silicon, germanium and tin", "design": {"substrate": "Si", "face": "001", "first": "Ge", "second": "Si0.25Ge0.75"}, "junction": "Ge/Si₀.₂₅Ge₀.₇₅ on Si(001)", "substrate": "Si", "face": "001", "method": "VASP. Each layer is strained to the substrate's lattice and relaxed in r²SCAN+rVV10. Its band edges are HSE06's, plus the shift that spin–orbit coupling gives the valence edge in r²SCAN. A superlattice of the two, relaxed in r²SCAN, lines them up. An alloy's conduction edge is the centre of its lowest unfolded valley. Its valence edge comes from the centre of its cell's three top levels, split again by the standard three-band formula, with its parents' calculated splitting under this strain and the cell's own strength of spin–orbit coupling.", "check_against_measurements": {"summary": "Against 19 measured junctions on (001), the barrier for holes missed by 0.10 eV on average, which passed narrowly. Most were measured by only one laboratory each, 17 have pure silicon as one side, and only three differ in tin, by up to 10%. The four barriers for electrons all join silicon to alloys with at most 35% germanium, so those in germanium-rich or tin alloys are unchecked, as are junctions of germanium with its tin alloys, the (110) face and the gaps.", "properties": {"barrier for holes": {"bar": "met", "least_change_taken_as_resolved": "0.2 eV"}, "barrier for electrons": {"bar": "missed, with only four measured junctions against the six needed, though those were 0.05 eV off on average", "least_change_taken_as_resolved": "0.2 eV"}}}, "limits": "The atoms are at rest and the interfaces abrupt. Each layer is taken as coherent and uniform, whether or not it could be grown so. This method's gaps are mostly too small, by up to about 0.3 eV in cubic III–V compounds, 0.5 in cubic II–VI ones and 0.9 in ZnO, so it can close a narrow gap that is really open. Against the centre of the top levels in cells of 256 atoms, in r²SCAN without spin–orbit coupling, an alloy's valence edge was mostly within 0.04 eV, but up to 0.12 too low in alloys of very unlike anions, whose highest, partly localised level lay up to 0.18 above it. The small cell also mixes the valleys, so the conduction edge can lie 0.3 eV above the cell's lowest level, and is then uncertain by about 0.1.", "definition": "A barrier is the step in energy that a carrier meets in passing from the first layer into the second, as the mean of the superlattice's two interfaces. For electrons it is the second layer's conduction edge less the first's, and for holes the first layer's valence edge less the second's.", "barriers_eV": {"HSE06": {"electrons": -0.117, "holes": 0.251}, "HSE06 with spin–orbit coupling": {"electrons": -0.117, "holes": 0.27}}, "alignment_as_calculated": "of type II, with electrons in the second layer and holes in the first, whose edges lie 0.34 eV apart, though its smaller barrier is near enough to zero for the method's error to change the type", "first_layer": {"material": "Ge", "cell": "four atoms", "unstrained_a_by_Vegards_law_A": 5.65, "mean_strain_in_plane_percent": -3.86, "strain_along_growth_axis_percent": 2.84, "mean_tensile_stress_in_plane_GPa": -6.5, "mean_bond_lengths_A": {"Ge–Ge": 2.408}, "band_gap_eV": {"HSE06": 0.553, "HSE06 with spin–orbit coupling": 0.455}, "HSE06_valleys_above_conduction_edge_eV": {"Δ": [-0.0, -0.0, 0.68], "L": [0.13, 0.13, 0.13, 0.13], "X": [0.23, 0.23, 0.83], "Γ": [0.62]}, "r2SCAN_splitting_of_top_two_valence_bands_eV": 0.162, "structure_before_relaxing": {"cell_A": [[3.841, 0.0, 0.0], [0.0, 3.841, 0.0], [0.0, 0.0, 5.863]], "symbols": ["Ge", "Ge", "Ge", "Ge"], "positions_A": [[0.0, 0.0, 0.733], [1.92, 0.0, 2.199], [1.92, 1.92, 3.664], [0.0, 1.92, 5.13]]}, "structure_after_relaxing": {"cell_A": [[3.841, 0.0, 0.0], [0.0, 3.841, 0.0], [0.0, 0.0, 5.81]], "symbols": ["Ge", "Ge", "Ge", "Ge"], "positions_A": [[0.0, -0.0, 0.726], [1.92, 0.0, 2.179], [1.92, 1.92, 3.632], [-0.0, 1.92, 5.084]]}}, "second_layer": {"material": "Si0.25Ge0.75", "cell": "one special quasirandom structure of 32 atoms", "unstrained_a_by_Vegards_law_A": 5.596, "mean_strain_in_plane_percent": -2.93, "strain_along_growth_axis_percent": 1.95, "mean_tensile_stress_in_plane_GPa": -4.8, "mean_bond_lengths_A": {"Ge–Ge": 2.411, "Si–Ge": 2.374, "Si–Si": 2.339}, "band_gap_eV": {"HSE06": 0.687, "HSE06 with spin–orbit coupling": 0.608}, "HSE06_valleys_above_conduction_edge_eV": {"Δ": [0.0, 0.0, 0.44], "X": [0.15, 0.14, 0.52], "L": [0.36, 0.37, 0.36, 0.37], "Γ": [1.23]}, "splitting_of_top_two_valence_bands_from_its_parents_under_this_strain_eV": 0.127, "small_cells_own_highest_level_above_the_valence_edge_eV": -0.001, "structure_before_relaxing": {"cell_A": [[7.682, 0.0, 0.0], [0.0, 7.682, 0.0], [0.0, 0.0, 11.509]], "symbols": ["Ge", "Ge", "Ge", "Ge", "Si", "Ge", "Ge", "Ge", "Ge", "Ge", "Ge", "Ge", "Si", "Si", "Ge", "Ge", "Ge", "Ge", "Ge", "Si", "Ge", "Ge", "Ge", "Ge", "Ge", "Ge", "Si", "Ge", "Si", "Ge", "Si", "Si"], "positions_A": [[0.0, 0.0, 0.719], [1.92, 0.0, 2.158], [1.92, 1.92, 3.597], [0.0, 1.92, 5.035], [0.0, 0.0, 6.474], [1.92, 0.0, 7.913], [1.92, 1.92, 9.351], [0.0, 1.92, 10.79], [0.0, 3.841, 0.719], [1.92, 3.841, 2.158], [1.92, 5.762, 3.597], [0.0, 5.762, 5.035], [0.0, 3.841, 6.474], [1.92, 3.841, 7.913], [1.92, 5.762, 9.351], [0.0, 5.762, 10.79], [3.841, 0.0, 0.719], [5.762, 0.0, 2.158], [5.762, 1.92, 3.597], [3.841, 1.92, 5.035], [3.841, 0.0, 6.474], [5.762, 0.0, 7.913], [5.762, 1.92, 9.351], [3.841, 1.92, 10.79], [3.841, 3.841, 0.719], [5.762, 3.841, 2.158], [5.762, 5.762, 3.597], [3.841, 5.762, 5.035], [3.841, 3.841, 6.474], [5.762, 3.841, 7.913], [5.762, 5.762, 9.351], [3.841, 5.762, 10.79]]}, "structure_after_relaxing": {"cell_A": [[7.682, 0.0, 0.0], [0.0, 7.682, 0.0], [0.0, 0.0, 11.411]], "symbols": ["Ge", "Ge", "Ge", "Ge", "Si", "Ge", "Ge", "Ge", "Ge", "Ge", "Ge", "Ge", "Si", "Si", "Ge", "Ge", "Ge", "Ge", "Ge", "Si", "Ge", "Ge", "Ge", "Ge", "Ge", "Ge", "Si", "Ge", "Si", "Ge", "Si", "Si"], "positions_A": [[-0.003, -0.003, 0.714], [1.929, -0.002, 2.145], [1.946, 1.925, 3.602], [-0.001, 1.924, 5.05], [-0.009, -0.013, 6.425], [1.902, -0.006, 7.817], [1.918, 1.951, 9.229], [0.001, 1.928, 10.69], [-0.007, 3.845, 0.718], [1.924, 3.844, 2.139], [1.915, 5.759, 3.582], [-0.024, 5.757, 5.019], [0.015, 3.854, 6.445], [1.927, 3.848, 7.796], [1.948, 5.731, 9.248], [-0.021, 5.755, 10.663], [3.846, -0.034, 0.686], [5.754, -0.025, 2.174], [5.736, 1.929, 3.606], [3.843, 1.949, 5.025], [3.849, 0.016, 6.395], [5.779, -0.03, 7.846], [5.764, 1.924, 9.252], [3.841, 1.924, 10.687], [3.85, 3.875, 0.692], [5.759, 3.867, 2.168], [5.766, 5.754, 3.587], [3.863, 5.73, 4.994], [3.824, 3.826, 6.419], [5.754, 3.868, 7.824], [5.736, 5.755, 9.27], [3.862, 5.757, 10.66]]}}, "superlattice_before_relaxing": {"cell_A": [[7.682, 0.0, 0.0], [0.0, 7.682, 0.0], [0.0, 0.0, 34.547]], "symbols": ["Ge", "Ge", "Ge", "Ge", "Ge", "Ge", "Ge", "Ge", "Ge", "Ge", "Ge", "Ge", "Ge", "Ge", "Ge", "Ge", "Ge", "Ge", "Ge", "Ge", "Ge", "Ge", "Ge", "Ge", "Ge", "Ge", "Ge", "Ge", "Ge", "Ge", "Ge", "Ge", "Ge", "Ge", "Ge", "Ge", "Ge", "Ge", "Ge", "Ge", "Ge", "Ge", "Ge", "Ge", "Ge", "Ge", "Ge", "Ge", "Ge", "Ge", "Ge", "Ge", "Si", "Ge", "Ge", "Ge", "Ge", "Ge", "Ge", "Ge", "Si", "Si", "Ge", "Ge", "Ge", "Ge", "Ge", "Si", "Ge", "Ge", "Ge", "Ge", "Ge", "Ge", "Si", "Ge", "Si", "Ge", "Si", "Si", "Ge", "Ge", "Ge", "Ge", "Ge", "Ge", "Ge", "Ge", "Ge", "Ge", "Ge", "Si", "Ge", "Ge", "Si", "Ge"], "positions_A": [[0.0, 0.0, 0.726], [1.92, 0.0, 2.179], [1.92, 1.92, 3.632], [0.0, 1.92, 5.084], [0.0, 0.0, 6.537], [1.92, 0.0, 7.989], [1.92, 1.92, 9.442], [0.0, 1.92, 10.895], [0.0, 0.0, 12.347], [1.92, 0.0, 13.8], [1.92, 1.92, 15.252], [0.0, 1.92, 16.705], [0.0, 3.841, 0.726], [1.92, 3.841, 2.179], [1.92, 5.762, 3.632], [0.0, 5.762, 5.084], [0.0, 3.841, 6.537], [1.92, 3.841, 7.989], [1.92, 5.762, 9.442], [0.0, 5.762, 10.895], [0.0, 3.841, 12.347], [1.92, 3.841, 13.8], [1.92, 5.762, 15.252], [0.0, 5.762, 16.705], [3.841, 0.0, 0.726], [5.762, 0.0, 2.179], [5.762, 1.92, 3.632], [3.841, 1.92, 5.084], [3.841, 0.0, 6.537], [5.762, 0.0, 7.989], [5.762, 1.92, 9.442], [3.841, 1.92, 10.895], [3.841, 0.0, 12.347], [5.762, 0.0, 13.8], [5.762, 1.92, 15.252], [3.841, 1.92, 16.705], [3.841, 3.841, 0.726], [5.762, 3.841, 2.179], [5.762, 5.762, 3.632], [3.841, 5.762, 5.084], [3.841, 3.841, 6.537], [5.762, 3.841, 7.989], [5.762, 5.762, 9.442], [3.841, 5.762, 10.895], [3.841, 3.841, 12.347], [5.762, 3.841, 13.8], [5.762, 5.762, 15.252], [3.841, 5.762, 16.705], [7.679, 7.679, 18.145], [1.929, 7.68, 19.576], [1.946, 1.925, 21.033], [7.681, 1.924, 22.482], [7.673, 7.669, 23.857], [1.902, 7.676, 25.248], [1.918, 1.951, 26.66], [0.001, 1.928, 28.121], [7.675, 3.845, 18.149], [1.924, 3.844, 19.571], [1.915, 5.759, 21.013], [7.658, 5.757, 22.451], [0.015, 3.854, 23.876], [1.927, 3.848, 25.228], [1.948, 5.731, 26.68], [7.661, 5.755, 28.094], [3.846, 7.648, 18.117], [5.754, 7.657, 19.605], [5.736, 1.929, 21.037], [3.843, 1.949, 22.456], [3.849, 0.016, 23.826], [5.779, 7.652, 25.277], [5.764, 1.924, 26.683], [3.841, 1.924, 28.118], [3.85, 3.875, 18.123], [5.759, 3.867, 19.599], [5.766, 5.754, 21.019], [3.863, 5.73, 22.426], [3.824, 3.826, 23.85], [5.754, 3.868, 25.255], [5.736, 5.755, 26.701], [3.862, 5.757, 28.091], [7.679, 7.679, 29.556], [1.929, 7.68, 30.987], [1.946, 1.925, 32.444], [7.681, 1.924, 33.892], [7.675, 3.845, 29.56], [1.924, 3.844, 30.981], [1.915, 5.759, 32.424], [7.658, 5.757, 33.861], [3.846, 7.648, 29.527], [5.754, 7.657, 31.016], [5.736, 1.929, 32.448], [3.843, 1.949, 33.867], [3.85, 3.875, 29.534], [5.759, 3.867, 31.01], [5.766, 5.754, 32.429], [3.863, 5.73, 33.836]]}, "superlattice_after_relaxing": {"cell_A": [[7.682, 0.0, 0.0], [0.0, 7.682, 0.0], [0.0, 0.0, 34.547]], "symbols": ["Ge", "Ge", "Ge", "Ge", "Ge", "Ge", "Ge", "Ge", "Ge", "Ge", "Ge", "Ge", "Ge", "Ge", "Ge", "Ge", "Ge", "Ge", "Ge", "Ge", "Ge", "Ge", "Ge", "Ge", "Ge", "Ge", "Ge", "Ge", "Ge", "Ge", "Ge", "Ge", "Ge", "Ge", "Ge", "Ge", "Ge", "Ge", "Ge", "Ge", "Ge", "Ge", "Ge", "Ge", "Ge", "Ge", "Ge", "Ge", "Ge", "Ge", "Ge", "Ge", "Si", "Ge", "Ge", "Ge", "Ge", "Ge", "Ge", "Ge", "Si", "Si", "Ge", "Ge", "Ge", "Ge", "Ge", "Si", "Ge", "Ge", "Ge", "Ge", "Ge", "Ge", "Si", "Ge", "Si", "Ge", "Si", "Si", "Ge", "Ge", "Ge", "Ge", "Ge", "Ge", "Ge", "Ge", "Ge", "Ge", "Ge", "Si", "Ge", "Ge", "Si", "Ge"], "positions_A": [[-0.004, -0.001, 0.748], [1.926, -0.001, 2.184], [1.921, 1.921, 3.634], [0.003, 1.921, 5.091], [0.001, -0.002, 6.539], [1.92, -0.0, 7.992], [1.92, 1.921, 9.442], [0.0, 1.921, 10.893], [0.001, 0.001, 12.344], [1.921, 0.002, 13.796], [1.922, 1.918, 15.254], [-0.009, 1.916, 16.693], [-0.005, 3.843, 0.744], [1.925, 3.843, 2.182], [1.926, 5.762, 3.636], [-0.0, 5.762, 5.082], [0.001, 3.843, 6.538], [1.92, 3.842, 7.992], [1.92, 5.762, 9.443], [0.001, 5.762, 10.894], [0.001, 3.841, 12.345], [1.92, 3.84, 13.8], [1.918, 5.764, 15.247], [-0.001, 5.766, 16.702], [3.845, 0.023, 0.727], [5.757, 0.007, 2.193], [5.761, 1.921, 3.648], [3.838, 1.921, 5.092], [3.84, 0.001, 6.542], [5.762, 0.0, 7.991], [5.762, 1.921, 9.442], [3.841, 1.922, 10.893], [3.84, -0.0, 12.343], [5.761, -0.001, 13.791], [5.759, 1.919, 15.238], [3.85, 1.919, 16.7], [3.846, 3.818, 0.726], [5.757, 3.835, 2.192], [5.756, 5.762, 3.636], [3.841, 5.762, 5.093], [3.84, 3.841, 6.542], [5.762, 3.842, 7.991], [5.762, 5.762, 9.443], [3.84, 5.761, 10.893], [3.84, 3.842, 12.346], [5.762, 3.843, 13.794], [5.764, 5.763, 15.245], [3.842, 5.763, 16.693], [7.674, 7.687, 18.158], [1.924, 7.693, 19.591], [1.939, 1.926, 21.056], [7.679, 1.925, 22.501], [7.673, 7.665, 23.861], [1.902, 7.674, 25.248], [1.917, 1.953, 26.654], [0.002, 1.931, 28.118], [7.677, 3.836, 18.138], [1.916, 3.831, 19.58], [1.913, 5.757, 21.011], [7.659, 5.756, 22.453], [0.016, 3.857, 23.882], [1.927, 3.849, 25.225], [1.948, 5.728, 26.676], [7.661, 5.75, 28.09], [3.85, 7.68, 18.151], [5.758, 7.662, 19.626], [5.743, 1.933, 21.053], [3.844, 1.952, 22.464], [3.849, 0.015, 23.826], [5.779, 7.649, 25.278], [5.765, 1.925, 26.679], [3.84, 1.925, 28.109], [3.846, 3.843, 18.145], [5.766, 3.862, 19.602], [5.767, 5.75, 21.022], [3.863, 5.727, 22.425], [3.824, 3.826, 23.852], [5.753, 3.87, 25.253], [5.737, 5.753, 26.698], [3.863, 5.755, 28.08], [7.68, 7.677, 29.544], [1.932, 7.675, 30.972], [1.958, 1.919, 32.425], [7.684, 1.919, 33.844], [7.674, 3.846, 29.565], [1.934, 3.848, 30.978], [1.922, 5.763, 32.424], [7.652, 5.764, 33.838], [3.845, 7.644, 29.51], [5.752, 7.656, 30.993], [5.726, 1.917, 32.433], [3.841, 1.918, 33.861], [3.851, 3.877, 29.522], [5.75, 3.868, 31.01], [5.759, 5.766, 32.418], [3.87, 5.763, 33.84]]}, "run_times": ["r²SCAN+rVV10 relaxation of a strained layer in VASP, 2 runs (4 to 32 atoms): 154 to 2,574 s each on 16 vCPUs (AMD EPYC, Intel Xeon).", "r²SCAN and HSE06 levels of a strained layer in VASP, 2 runs (4 to 32 atoms): 197 to 2,176 s each on 16 vCPUs (AMD EPYC).", "r²SCAN levels of a strained layer, without and with spin–orbit coupling, in VASP, 2 runs (4 to 32 atoms): 65 to 1,353 s each on 16 vCPUs (AMD EPYC, Intel Xeon).", "r²SCAN relaxation of the superlattice in VASP (96 atoms): 1,249 s on 60 vCPUs (Intel Xeon)."]}